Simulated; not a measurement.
{"material": "amorphous Hf₅₉Ge₂₂Ta₁₉ oxide", "nominal_atomic_percent": {"Ge": 7.11, "Hf": 19.06, "O": 67.69, "Ta": 6.14}, "how_its_cells_were_made": "The learned potential PET-MAD-S 1.6 cooled 6 melts of about 99 atoms (starting temperature 3800 to 4300 K) at 84 to 95 K/ps, with its pressure corrected to DFT's, to 45% of their starting temperature, and then to 300 K in a few ps. VASP, in r²SCAN+rVV10 without spin, then relaxed each glass's atoms and volume at 0 K. Springs kept the hot anions from pairing. So fast a quench leaves more disorder than a real glass has, and the composition may really crystallise or unmix.", "cell": "Number 2 of 6. One cell's values scatter about the glass's.", "atoms_in_the_cell": {"Ge": 7, "Hf": 19, "O": 67, "Ta": 6}, "structure": {"method": "A learned potential's quench, last relaxed in r²SCAN+rVV10 by our DFT code.", "cubic_cell_side_angstrom": 10.758, "positions_angstrom": {"Ge": [[1.15, 4.17, 5.26], [1.92, 10.05, 6.78], [4.08, 2.98, 7.27], [6.81, 4.04, 2.42], [4.57, 10.03, 2.79], [4.32, 4.9, 10.16], [8.1, 6.57, 1.02]], "Hf": [[8.57, 7.39, 4.17], [0.65, 6.49, 2.42], [4.63, 0.41, 9.05], [3.63, 8.0, 9.45], [1.21, 2.22, 8.56], [9.96, 3.15, 3.51], [9.66, 0.6, 5.95], [7.56, 5.7, 8.7], [4.42, 8.62, 6.17], [3.05, 5.74, 7.1], [2.9, 1.81, 4.38], [9.36, 3.64, 7.34], [6.65, 2.66, 9.98], [10.35, 9.79, 9.17], [10.25, 1.07, 0.87], [0.22, 7.65, 6.24], [7.6, 8.99, 7.3], [6.41, 1.22, 6.04], [0.17, 5.99, 9.34]], "O": [[4.83, 9.48, 4.41], [7.07, 7.54, 8.5], [4.7, 4.54, 6.54], [2.24, 8.32, 6.3], [9.07, 10.38, 7.61], [2.58, 2.87, 2.49], [3.52, 4.29, 8.72], [8.86, 6.15, 10.27], [3.53, 9.69, 7.88], [9.24, 6.6, 2.32], [1.91, 8.68, 10.18], [8.36, 9.42, 9.71], [10.56, 7.18, 4.34], [7.21, 8.05, 0.92], [1.3, 5.84, 6.06], [6.13, 10.3, 1.99], [4.19, 6.55, 10.62], [2.71, 6.21, 2.59], [8.35, 0.27, 1.34], [2.15, 3.53, 6.82], [0.59, 6.04, 0.51], [3.85, 4.06, 0.89], [5.89, 10.24, 7.17], [8.12, 3.52, 8.96], [6.78, 2.79, 1.2], [1.15, 0.0, 8.19], [4.62, 2.14, 10.35], [4.38, 7.17, 7.79], [8.11, 9.06, 3.36], [7.81, 10.5, 5.4], [9.39, 1.08, 3.8], [6.44, 1.29, 4.0], [1.4, 0.67, 1.63], [9.42, 5.68, 7.83], [5.64, 2.16, 7.94], [8.08, 3.73, 3.54], [2.64, 0.19, 5.48], [6.62, 0.65, 9.83], [8.92, 7.96, 6.1], [10.09, 4.13, 5.51], [10.56, 1.99, 7.09], [0.23, 4.0, 8.73], [10.34, 1.22, 9.7], [0.25, 9.78, 5.91], [2.06, 6.48, 8.71], [0.93, 2.34, 4.61], [6.31, 7.76, 6.01], [1.78, 2.56, 10.5], [3.55, 9.05, 1.81], [1.03, 8.45, 2.31], [4.12, 6.68, 5.36], [3.84, 0.88, 2.78], [5.3, 4.34, 3.35], [5.26, 9.3, 10.0], [3.22, 0.17, 10.68], [8.12, 2.17, 6.36], [4.49, 2.09, 5.68], [7.04, 6.11, 4.1], [0.62, 4.69, 3.46], [10.64, 7.96, 8.33], [2.91, 4.07, 4.57], [5.99, 4.64, 9.68], [3.17, 1.64, 8.11], [10.06, 2.87, 1.61], [7.17, 5.16, 6.75], [6.84, 5.45, 1.4], [10.63, 9.81, 0.4]], "Ta": [[7.73, 0.14, 3.27], [3.46, 4.58, 2.8], [1.81, 9.58, 1.08], [5.92, 5.9, 5.56], [3.1, 1.93, 0.8], [6.98, 9.76, 0.14]]}}, "density": {"method": "The volume that VASP's r²SCAN+rVV10 gave after the learned potential's quench.", "known_error": "It was 4% from the measured density (root mean square) in 45 oxide glasses and dense films.", "g_per_cm3": 8.08}, "thermal_conductivity": {"method": "Calculated by the harmonic theory of Allen and Feldman, in r²SCAN+rVV10 without spin, by our plane-wave PAW DFT code. That relaxed the cell's atoms again at its volume, to 0.003 eV/Å, and found its force constants by perturbation theory, at 500 eV and Γ. They were interpolated to 4×4×4 wavevectors, with the long-ranged forces of the Born charges. A mode's diffusivity sums its couplings to the others by the heat flux, and we gave that sum's delta function a Gaussian's standard deviation of 1.2 meV, which is four spacings of the lower half of the modes. The modes have Bose–Einstein statistics, and the structure is frozen at every temperature. Anharmonicity, the long free paths of sound waves, any electrons' heat and a film's interfaces are left out.", "known_error": "It usually reads low, and it failed its check on films. For about 55 bulk oxide glasses at room temperature, it gave a median 0.8 of the measured value, and 0.65 to 1.1 for eight in ten. About a quarter of those were measured as diffusivities, which we multiplied by our own heat capacities. For 19 oxide and nitride films the median was 0.8 too, but that range was 0.5 to 1.6, and it predicted the changes between one laboratory's films no better than assuming none. In–Zn and In–Ga–Zn oxides read 0.45 to 0.75, and no oxide of Hf or Zr could be checked. Other temperatures are nearly unchecked, and the cold values can be much lower still, as Si₃N₄'s was at 100 K.", "at_300_k_w_per_m_k": 0.742, "along_x_y_and_z_at_300_k_w_per_m_k": [0.791, 0.706, 0.728], "by_temperature_w_per_m_k": {"100 K": 0.366, "150 K": 0.5, "200 K": 0.604, "250 K": 0.683, "300 K": 0.742, "400 K": 0.818, "500 K": 0.862, "600 K": 0.889}}, "dielectric_response": {"method": "Perturbation theory in r²SCAN+rVV10 by our DFT code, on a shifted 2×2×2 mesh, with the ions' part from the harmonic modes at Γ. One soft mode can dominate that part in a cell.", "known_error": "These weren't themselves checked against measurements. In 356 oxide cells both constants were a median 2% above those of a method in VASP, whose static constant erred by about 25% against measured oxides. That one was 1.6 to 1.8 times too high for five of nine films with much La or Zr, and only 0.4 to 0.6 of the four highest measured constants, those of Nb₂O₅, SrTa₂O₆, LaLuO₃ and a bismuth borate.", "electronic_dielectric_constant": 4.11, "static_dielectric_constant": 16.8, "mean_born_charges_e": {"Ge": 3.95, "Hf": 5.02, "O": -2.34, "Ta": 5.65}}, "run_times": ["r²SCAN+rVV10 relaxation, perturbation theory with a field and Allen–Feldman sums in our DFT code (99 atoms): 799 s on 16 vCPUs (AMD EPYC)."]}